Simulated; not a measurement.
{"formula": "MoRu3", "space_group": "Pmmn", "property": "band gap", "method": {"name": "HSE06, without phonons or spin–orbit coupling", "program": "dft", "known_error": "In our tests HSE06 closed several narrow gaps, of up to 0.3 eV, and an optical one of 0.75 eV. A zero can also be false where the real crystal has a lower symmetry."}, "caution": "The crystal's structure or ground state is in some doubt; see the notes after the results.", "values": {"band_gap_eV": 0.0}, "structure": {"origin_choice": 2, "cell": {"a": 4.322, "b": 5.464, "c": 4.737}, "sites": [["Mo", "2a", 0.25, 0.25, 0.1625], ["Ru", "2b", 0.25, 0.75, 0.1688], ["Ru", "4e", 0.25, 0.5008, 0.666]], "relaxed_in": "r²SCAN", "starting_structure": "a calculated one from the Alexandria database"}, "ground_state": {"method": "r²SCAN", "program": "dft", "energy_above_hull_meV_per_atom": 15, "band_gap_eV": 0.0, "magnetic_order": "none"}, "notes_on_the_results": {"notes": ["The remaining notes are on the crystal's structure and ground state.", "The crystal lies 15 meV per atom above another structure of this formula, one from the Materials Project in space group P6_3/mmc."]}, "run_times": {"this_property": ["HSE06 single point with band energies (8 atoms, 180 k-points, bands at 15 k-points): 3.6 min on 16 vCPUs (AMD EPYC)."]}}